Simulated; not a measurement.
{"material": "amorphous C₆₃Si₃₂H₅ at 2.841 g/cm³", "nominal_atomic_percent": {"C": 63.0, "H": 5.0, "Si": 32.0}, "how_its_cells_were_made": "Learned potentials (NEPs) cooled 6 melts of about 104 atoms (starting temperature 4000 K) at 8.8 to 140 K/ps, at the stated density. Of several coolings of each, the amorphous one of lowest energy was annealed by the learned potential PET-MAD. The amorphous ones were 2 from NEP89 and 4 from the NEP fitted to PBEsol. VASP, in r²SCAN+rVV10 without spin, then relaxed each glass's atoms at 0 K. Springs hindered gas molecules from forming while it was hot. The density is an input. So fast a quench leaves far more dangling bonds than a real film has, and the composition may really crystallise or unmix.", "cell": "Number 6 of 6. One cell's values scatter about the glass's.", "atoms_in_the_cell": {"C": 67, "H": 6, "Si": 34}, "structure": {"method": "A learned potential's quench, last relaxed in r²SCAN+rVV10 by our DFT code.", "cubic_cell_side_angstrom": 10.106, "positions_angstrom": {"C": [[3.51, 2.08, 6.0], [2.05, 3.01, 8.1], [9.81, 3.83, 5.58], [4.79, 9.01, 3.66], [0.25, 6.79, 3.06], [1.47, 0.29, 3.7], [2.25, 8.07, 7.31], [9.09, 3.78, 2.41], [0.69, 8.1, 3.51], [9.89, 1.14, 9.33], [4.6, 0.41, 3.24], [8.92, 8.56, 4.95], [1.18, 9.85, 5.16], [3.93, 6.85, 8.95], [2.58, 4.4, 7.96], [9.0, 6.33, 3.81], [7.18, 9.21, 2.72], [5.13, 4.98, 7.99], [9.6, 7.05, 7.43], [1.58, 9.06, 2.84], [7.38, 2.38, 7.66], [7.29, 3.58, 4.69], [0.25, 0.12, 8.15], [5.12, 6.06, 8.86], [7.33, 2.28, 3.8], [2.1, 5.83, 5.52], [6.06, 9.28, 8.61], [7.12, 9.78, 4.05], [9.47, 4.46, 9.37], [9.6, 2.22, 5.63], [1.46, 8.17, 0.25], [2.0, 5.59, 8.3], [3.06, 0.24, 9.28], [8.22, 9.85, 5.03], [1.72, 3.9, 3.58], [4.83, 4.05, 2.97], [1.22, 3.3, 0.83], [9.18, 8.11, 10.02], [2.12, 2.43, 6.59], [3.4, 5.98, 6.44], [6.77, 7.33, 4.32], [3.25, 6.5, 2.29], [4.15, 0.74, 6.55], [6.56, 5.86, 1.49], [5.55, 0.51, 5.94], [8.9, 9.01, 1.02], [6.23, 8.56, 3.75], [2.67, 3.01, 0.93], [3.86, 4.65, 7.1], [6.04, 8.66, 10.02], [0.24, 1.08, 2.95], [10.04, 6.43, 1.53], [8.24, 7.41, 4.54], [4.48, 3.41, 6.24], [5.69, 3.58, 1.83], [6.6, 4.39, 1.17], [2.93, 6.73, 7.76], [1.49, 9.35, 1.32], [7.49, 9.76, 8.23], [4.9, 2.17, 9.11], [7.24, 1.46, 0.71], [0.24, 7.22, 0.23], [3.89, 8.4, 4.77], [0.36, 8.51, 4.92], [4.71, 0.58, 1.69], [5.79, 6.2, 4.4], [8.16, 8.43, 2.01]], "H": [[4.98, 8.49, 0.15], [5.64, 7.52, 6.67], [5.62, 9.54, 5.74], [5.77, 8.49, 7.9], [8.42, 4.47, 9.08], [8.73, 6.54, 7.01]], "Si": [[1.75, 9.21, 8.71], [6.41, 9.93, 1.21], [6.0, 1.08, 4.22], [9.05, 8.73, 8.27], [0.27, 6.01, 8.82], [8.2, 6.59, 2.07], [0.48, 2.92, 9.25], [4.61, 0.47, 8.36], [3.15, 7.33, 0.48], [7.57, 2.83, 1.96], [8.02, 1.29, 9.13], [9.99, 4.65, 1.05], [3.14, 1.38, 3.98], [1.95, 5.75, 3.55], [10.09, 0.35, 1.1], [8.82, 4.51, 4.12], [3.1, 2.17, 9.46], [8.24, 3.21, 6.31], [7.25, 0.63, 6.69], [5.68, 3.23, 7.81], [2.93, 9.33, 6.01], [3.28, 8.16, 3.04], [1.5, 3.98, 5.49], [0.94, 7.24, 6.25], [3.21, 3.21, 2.67], [5.45, 2.07, 0.74], [6.6, 6.85, 9.92], [8.95, 1.3, 4.22], [3.31, 9.75, 0.88], [0.71, 1.08, 6.47], [0.56, 2.85, 2.53], [5.0, 5.88, 2.7], [5.6, 4.25, 4.74], [4.7, 7.03, 5.65]]}}, "density": {"method": "It's an input.", "g_per_cm3": 2.84}, "pressure": {"method": "The static pressure at that density, in r²SCAN+rVV10 by our DFT code.", "known_error": "It was within 1.5 GPa of VASP's in 19 films. It depends on the quench, and isn't a prediction of a deposited film's stress.", "gpa": 0.3}, "thermal_conductivity": {"method": "Calculated by the harmonic theory of Allen and Feldman, in r²SCAN+rVV10 without spin, by our plane-wave PAW DFT code. That relaxed the cell's atoms again at its volume, to 0.003 eV/Å, and found its force constants by perturbation theory, at 500 eV and the k-point (¼, ¼, ¼). They were interpolated to 4×4×4 wavevectors. The long-ranged forces of the Born charges are left out in this cell, where the filled and empty levels at that k-point, which may be a defect's, lie within 0.5 eV, and the levels there are smeared by 0.05 eV. A mode's diffusivity sums its couplings to the others by the heat flux, and we gave that sum's delta function a Gaussian's standard deviation of 2 meV, which is four spacings of the lower half of the modes. The modes have Bose–Einstein statistics, and the structure is frozen at every temperature. Anharmonicity, the long free paths of sound waves, any electrons' heat and a film's interfaces are left out.", "known_error": "It failed its check, and can read far too low. For 17 films of silicon nitride, silicon and carbon at room temperature, it gave a median 0.7 of the measured value, and 0.4 to 1.0 for eight in ten. It told them apart no better than one constant does. Hydrogenated silicon came out at a third of the measured value, and a bulk diamond-like carbon at under a tenth. Three carbon films read 0.8 to 1.5 at room temperature, and 0.4 to 0.9 at 100 K.", "cautions": ["Some of these results are doubtful; see the notes after them."], "at_300_k_w_per_m_k": 1.29, "along_x_y_and_z_at_300_k_w_per_m_k": [1.29, 1.38, 1.21], "by_temperature_w_per_m_k": {"100 K": 0.481, "150 K": 0.785, "200 K": 1.01, "250 K": 1.17, "300 K": 1.29, "400 K": 1.43, "500 K": 1.52, "600 K": 1.57}, "notes_on_the_results": {"cautions": ["In this cell, halving or doubling the Gaussian changes the value at 300 K by 13%.", "In this cell, halving or doubling the Gaussian changes the value at 100 K by 30%."]}}, "run_times": ["r²SCAN+rVV10 relaxation, perturbation theory and Allen–Feldman sums in our DFT code (107 atoms): 450 s on 16 vCPUs (AMD EPYC)."]}